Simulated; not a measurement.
{"material": "amorphous Nb₃₅Ta₇Te₅₈ oxide", "nominal_atomic_percent": {"Nb": 10.9, "O": 68.85, "Ta": 2.18, "Te": 18.07}, "how_its_cells_were_made": "The learned potential PET-MAD-S 1.6 cooled 6 melts of about 100 atoms (starting temperature 3000 to 3700 K) at 66 to 82 K/ps, with its pressure corrected to DFT's, to 45% of their starting temperature, and then to 300 K in a few ps. VASP, in r²SCAN+rVV10 without spin, then relaxed each glass's atoms and volume at 0 K. Springs kept the hot anions from pairing. So fast a quench leaves more disorder than a real glass has, and the composition may really crystallise or unmix.", "cells": 6, "density": {"method": "The volume that VASP's r²SCAN+rVV10 gave after the learned potential's quench.", "known_error": "It was 4% from the measured density (root mean square) in 45 oxide glasses and dense films.", "g_per_cm3": 5.38}, "thermal_conductivity": {"method": "Calculated by the harmonic theory of Allen and Feldman, in r²SCAN+rVV10 without spin, by our plane-wave PAW DFT code. That relaxed each cell's atoms again at its volume, to 0.003 eV/Å, and found its force constants by perturbation theory, at 500 eV and Γ. They were interpolated to 4×4×4 wavevectors, with the long-ranged forces of the Born charges. A mode's diffusivity sums its couplings to the others by the heat flux, and we gave that sum's delta function a Gaussian's standard deviation of 0.97 to 1.1 meV, which is four spacings of the lower half of the modes. The modes have Bose–Einstein statistics, and the structure is frozen at every temperature. Anharmonicity, the long free paths of sound waves, any electrons' heat and a film's interfaces are left out.", "known_error": "It usually reads low, and it failed its check on films. For about 55 bulk oxide glasses at room temperature, it gave a median 0.8 of the measured value, and 0.65 to 1.1 for eight in ten. About a quarter of those were measured as diffusivities, which we multiplied by our own heat capacities. For 19 oxide and nitride films the median was 0.8 too, but that range was 0.5 to 1.6, and it predicted the changes between one laboratory's films no better than assuming none. In–Zn and In–Ga–Zn oxides read 0.45 to 0.75, and no oxide of Hf or Zr could be checked. Other temperatures are nearly unchecked, and the cold values can be much lower still, as Si₃N₄'s was at 100 K.", "numerical_tests": "In tests on three to fourteen oxide cells each, other k-points, a higher cutoff or HSE06 moved the value at 300 K by under 2%. Twice the atoms moved Al₂O₃'s by 2%, and SiO₂'s by −1 ± 8%. VASP's force constants, with our own sum, agreed within 3% in two cells.", "cautions": ["Some of these results are doubtful; see the notes after them."], "at_300_k_w_per_m_k": 0.61, "its_standard_error_over_the_cells": 0.009, "by_cell_at_300_k_w_per_m_k": {"1": 0.596, "2": 0.605, "3": 0.582, "4": 0.628, "5": 0.609, "6": 0.641}, "thermal_diffusivity_at_300_k_mm2_per_s": 0.287, "by_temperature_w_per_m_k": {"100 K": 0.329, "150 K": 0.439, "200 K": 0.515, "250 K": 0.57, "300 K": 0.61, "400 K": 0.661, "500 K": 0.691, "600 K": 0.709}, "notes_on_the_results": {"cautions": ["In cell 6, some interpolated modes away from Γ are imaginary, and are left out."]}}, "minimum_thermal_conductivity": {"method": "Cahill and Pohl's formula, for comparison, with the speeds of sound from Voigt's averages of VASP's r²SCAN+rVV10 elastic constants. For those a learned potential proposed how the ions follow a strain.", "known_error": "For about 75 oxides and nitrides, the value at 300 K was a median 1.0 times the measured one, and 0.7 to 1.6 for eight in ten. Such cells' Young's moduli average about a fifth under the measured ones, so the speeds are probably a tenth low.", "longitudinal_and_transverse_speeds_km_per_s": [3.79, 2.18], "at_300_k_w_per_m_k": 0.71, "at_high_temperature_w_per_m_k": 0.75}, "thermodynamics": {"method": "Our harmonic sums over the same r²SCAN+rVV10 modes of our DFT code, at constant volume.", "known_error": "They weren't checked against measurements. They leave out anharmonicity, expansion, the glass transition and the configurational entropy.", "heat_capacity_j_per_g_k": {"100 K": 0.18, "150 K": 0.259, "200 K": 0.318, "250 K": 0.363, "300 K": 0.395, "400 K": 0.438, "500 K": 0.462, "600 K": 0.478}, "vibrational_entropy_at_300_k_j_per_k_and_mole_of_atoms": 21.9, "zero_point_energy_mev_per_atom": 66.2}, "vibrations": {"method": "Our sums over the same harmonic r²SCAN+rVV10 modes and Allen–Feldman diffusivities of our DFT code, with the cells pooled. A participation ratio is 1 where all atoms share a mode's energy equally.", "known_error": "They weren't checked against measurements. In four cells of various glasses, VASP's wavenumbers agreed within about 5 cm⁻¹ (root mean square). So small a cell describes the lowest band poorly, and overstates a localised mode's participation ratio.", "columns": ["per cent of the modes", "their mean diffusivity in mm²/s", "per cent of the conductivity at 300 K", "their mean participation ratio at Γ", "per cent of the infrared intensity at Γ, by the Born charges of every cell"], "by_wavenumber_per_cm": {"0 to 50": [3.7, 0.577, 9.6, 0.26, 0.5], "50 to 100": [9.3, 0.384, 16.2, 0.28, 1.7], "100 to 150": [8.9, 0.315, 12.4, 0.36, 3.4], "150 to 200": [9.3, 0.288, 11.6, 0.42, 4.7], "200 to 250": [9.1, 0.287, 10.8, 0.42, 7.3], "250 to 300": [8.7, 0.277, 9.5, 0.39, 8.4], "300 to 350": [7.4, 0.266, 7.4, 0.37, 7.4], "350 to 400": [6.5, 0.231, 5.3, 0.31, 6.8], "400 to 450": [5.8, 0.181, 3.4, 0.23, 5.4], "450 to 500": [5.2, 0.161, 2.5, 0.19, 6.3], "500 to 550": [3.5, 0.154, 1.5, 0.15, 6.5], "550 to 600": [3.8, 0.191, 1.8, 0.18, 12.4], "600 to 650": [4.6, 0.231, 2.4, 0.2, 11.8], "650 to 700": [3.8, 0.219, 1.7, 0.21, 8.1], "700 to 750": [2.5, 0.276, 1.2, 0.18, 3.5], "750 to 800": [2.9, 0.31, 1.4, 0.21, 2.8], "800 to 850": [2.2, 0.258, 0.8, 0.16, 1.5], "850 to 900": [1.9, 0.121, 0.3, 0.11, 0.9], "900 to 950": [0.9, 0.06, 0.1, 0.09, 0.7], "950 to 1000": [0.1, 0.057, 0.0, 0.05, 0.0]}}, "dielectric_response": {"method": "Perturbation theory in r²SCAN+rVV10 by our DFT code, on a shifted 2×2×2 mesh, with the ions' part from the harmonic modes at Γ. One soft mode can dominate that part in a cell, so these are medians over every cell.", "known_error": "These weren't themselves checked against measurements. In 356 oxide cells both constants were a median 2% above those of a method in VASP, whose static constant erred by about 25% against measured oxides. That one was 1.6 to 1.8 times too high for five of nine films with much La or Zr, and only 0.4 to 0.6 of the four highest measured constants, those of Nb₂O₅, SrTa₂O₆, LaLuO₃ and a bismuth borate.", "electronic_dielectric_constant": 4.71, "static_dielectric_constant": 28.7, "mean_born_charges_e": {"Nb": 6.48, "O": -2.41, "Ta": 6.67, "Te": 4.48}}, "run_times": ["r²SCAN+rVV10 relaxation, perturbation theory with a field and Allen–Feldman sums in our DFT code, 6 runs (96 to 103 atoms): 658 to 788 s each on 16 vCPUs (AMD EPYC)."]}